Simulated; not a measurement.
{"material": "amorphous SiO₂/largely crystalline HfO₂ with an oxide layer of 50% Be and 50% Ga", "family": "dipole layers between amorphous silica and largely crystalline hafnia", "design": {"dopant": "Be", "codopant": "Ga", "share": 50}, "added_cations_1e14_per_cm2": {"Be": 3.63, "Ga": 3.63}, "method": "Learned potentials made this structure. NEP89 quenched the two films, and PET-MAD relaxed them, and then, with every mass set to 25 u, melted the middle of the stack at 5000 K, held it at 3200 K for 4.5 ps, cooled it to 1400 K in 9 ps and then to 100 K, and relaxed it. r²SCAN at 500 eV (PAW, Γ point, dipole correction) then relaxed it for up to 12 steps, towards 0.12 eV/Å. Atoms tagged 0 stayed where the potentials put them, and those tagged 2 moved as one body. The undoped stacks' and crystalline oxides' values were calculated beforehand in the DFT code, with the same PAW files. A threshold shift is the vacuum step of a blank, which is the same stack with a layer of HfO₂, less this stack's.", "check_against_measurements": "This method missed its check: for six elements, differences between mean shifts were 0.32 V off, where 0.25 was allowed and predicting no change gives 0.44. That supports a large change's direction, and not its size. The other quantities are unchecked. No measured shift was compared for Be. No measured shift was compared for Ga.", "limits": "There is no silicon channel, gate metal or fixed charge, and the layer was put at the interface by hand. The potentials have no explicit long-range electrostatics. PET-MAD's energies favour large dipoles more than r²SCAN's do, so it probably exaggerates differences between layers. The slab's free faces can set its gap. The melt's height is fixed by an assumed volume for each oxide, which the added thickness mostly repeats.", "note": "This is one small glass. Its step scatters from glass to glass by 0.6 to 1.2 V, depending on the layer, so only the mean of many is a prediction. A state's shares are as the DFT code divides it among the atoms, and another division would give other shares.", "zero_of_the_shifts": "The blank only adds HfO₂ to HfO₂, which should shift nothing, yet its vacuum step lies 0.26 ± 0.05 V from that of the stack with no layer, for an unknown cause. So the zero of these shifts is unsure by about that much, and those from the blank were mostly more negative than the measured ones.", "threshold_shift_of_all_cells_V": {"mean": 0.03, "standard_error": 0.076, "cells": 126, "mean_from_the_stack_with_no_layer": 0.293}, "r2SCAN": {"vacuum_step_hafnia_less_silica_eV": -2.152, "slab_gap_eV": 4.284, "highest_filled_state_shares": {"O": 0.95, "Si": 0.03, "Hf": 0.01, "Ga": 0.01, "Be": 0.0}, "lowest_empty_state_shares": {"O": 0.39, "Si": 0.0, "Hf": 0.6, "Ga": 0.01, "Be": 0.0}, "threshold_shift_V": 0.783, "largest_force_left_eV_per_angstrom": 0.092, "dopants": {"Be": {"effective_coordination_number": 2.62, "oxygen_bond_angstrom": 1.516, "share_of_its_oxygens_on_Si": 0.45, "share_of_its_oxygens_on_Hf": 0.45}, "Ga": {"effective_coordination_number": 4.21, "oxygen_bond_angstrom": 1.886, "share_of_its_oxygens_on_Si": 0.4, "share_of_its_oxygens_on_Hf": 0.6}}, "Si_O_Si_bridges": 40, "oxygens_on_one_Si": 16, "O_O_bonds": 0}, "structure_from_the_learned_potentials": {"cell_angstrom": [10.5, 10.5, 28.0], "elements": "O O Si O O O O Si Si O O Si O O O Si O O Si Si Si O O Si O O O Si O O Si Si O O O O O Si Si O O O Si Si O O Si O O Si O O O O O O O O O Si O Si Si O O O O Si Si O O Si Hf O O O Hf Hf O O O Hf O Hf O Hf Hf O O Hf Hf O O O O Hf O O O O Hf Hf O Hf Hf O O O O O O O O O Hf Hf Hf Hf O O O O O Hf O O Hf O O O O Hf O O O Hf Hf O O O Hf O O O Ga O Ga O O Be O Be Ga O O Ga O O Be Be O O", "tags": "100010111010110001101101111100110011101101010001000101011110010100001000112212121111212222222122211212122112112211121222122111111112122211221221111111111111111111", "positions_angstrom": [[0.194, 1.726, 11.986], [0.514, 7.755, 7.964], [7.578, 5.099, 6.002], [5.448, 2.96, 7.357], [0.854, 9.374, 11.86], [6.96, 9.418, 5.785], [8.09, 9.59, 9.797], [0.875, 3.222, 12.321], [3.108, 0.272, 9.511], [1.35, 4.02, 5.418], [7.663, 9.035, 14.196], [0.034, 3.964, 6.402], [2.009, 0.873, 10.514], [3.586, 1.5, 15.013], [3.249, 5.728, 5.648], [6.077, 6.374, 8.256], [7.47, 6.648, 5.429], [0.112, 6.299, 12.476], [1.173, 0.441, 11.815], [3.808, 7.034, 6.412], [6.826, 2.569, 14.211], [7.118, 2.554, 12.669], [5.039, 7.69, 5.584], [6.82, 10.214, 13.594], [2.25, 2.957, 13.197], [6.154, 8.532, 11.284], [7.577, 1.733, 10.158], [9.444, 6.432, 11.349], [6.71, 7.757, 7.689], [0.316, 5.029, 7.594], [7.923, 0.567, 9.15], [4.752, 9.206, 11.729], [4.504, 6.445, 7.786], [2.979, 3.756, 7.489], [5.839, 8.726, 15.956], [3.599, 8.172, 12.234], [9.986, 6.359, 9.821], [4.164, 3.02, 8.313], [2.736, 4.82, 10.381], [8.937, 6.443, 14.495], [4.05, 3.232, 5.166], [2.009, 5.876, 9.337], [5.555, 2.891, 5.75], [0.015, 6.533, 14.111], [9.461, 0.794, 8.596], [3.743, 1.508, 8.722], [9.966, 0.881, 7.067], [4.232, 10.099, 10.502], [0.534, 10.145, 6.754], [2.902, 4.169, 5.898], [2.411, 9.718, 8.494], [6.162, 6.103, 9.821], [6.595, 4.036, 5.238], [1.43, 3.964, 10.988], [0.008, 2.388, 6.79], [8.703, 7.882, 11.644], [6.473, 0.93, 14.644], [2.056, 0.403, 13.278], [3.506, 5.493, 11.609], [0.559, 6.25, 8.605], [9.084, 4.483, 5.837], [7.701, 9.026, 11.214], [1.488, 8.949, 7.408], [3.944, 3.888, 9.697], [8.576, 0.774, 6.257], [6.12, 1.372, 5.575], [6.996, 5.216, 7.538], [7.029, 0.372, 6.511], [2.198, 1.758, 14.286], [2.605, 8.134, 6.522], [6.599, 0.377, 8.136], [6.583, 7.89, 6.065], [4.418, 10.261, 15.498], [2.846, 8.944, 19.165], [6.495, 5.571, 22.826], [1.576, 0.323, 21.02], [4.218, 3.931, 18.654], [2.687, 9.07, 21.302], [8.622, 3.878, 17.174], [9.353, 3.821, 20.822], [5.236, 9.996, 13.124], [1.682, 5.651, 17.254], [8.448, 0.326, 17.135], [9.897, 3.806, 18.74], [4.053, 2.073, 22.791], [7.17, 7.19, 14.908], [0.1, 0.319, 22.408], [4.106, 0.323, 20.826], [9.301, 2.072, 22.782], [2.69, 2.072, 21.311], [7.937, 5.57, 21.299], [9.3, 5.575, 22.778], [6.496, 9.066, 22.827], [3.236, 10.251, 17.046], [1.244, 2.071, 22.835], [5.352, 0.317, 22.412], [4.103, 3.82, 20.827], [8.216, 7.649, 17.058], [0.244, 5.641, 18.823], [6.822, 3.818, 21.02], [4.265, 7.296, 18.713], [5.35, 7.318, 22.405], [8.292, 5.317, 11.468], [5.351, 3.819, 22.412], [7.939, 2.07, 21.304], [8.231, 5.637, 19.113], [2.888, 5.559, 19.113], [1.573, 3.821, 21.021], [0.666, 5.463, 15.232], [3.365, 7.09, 16.945], [9.35, 7.319, 20.815], [6.823, 0.319, 21.017], [0.28, 1.994, 18.89], [5.63, 3.478, 14.719], [7.39, 2.12, 17.191], [0.098, 3.82, 22.41], [7.068, 9.289, 17.493], [2.687, 5.572, 21.305], [1.243, 5.573, 22.829], [9.355, 0.324, 20.82], [5.452, 5.711, 18.814], [4.101, 7.318, 20.821], [6.496, 2.067, 22.831], [4.182, 0.188, 18.662], [8.147, 2.061, 19.095], [0.235, 9.272, 18.849], [9.664, 0.43, 18.818], [6.026, 3.451, 17.846], [6.042, 6.619, 13.407], [0.878, 7.521, 17.448], [3.478, 2.07, 19.055], [0.098, 7.32, 22.402], [5.466, 8.936, 18.736], [1.57, 7.321, 21.01], [4.053, 9.068, 22.777], [7.937, 9.069, 21.297], [10.161, 3.567, 15.339], [5.786, 0.664, 17.374], [6.821, 7.32, 21.009], [1.245, 9.067, 22.827], [9.592, 7.404, 18.604], [9.302, 9.071, 22.772], [4.051, 5.573, 22.782], [0.711, 3.868, 17.123], [4.769, 4.861, 15.527], [0.856, 7.875, 14.369], [4.309, 6.457, 12.852], [10.282, 3.818, 13.353], [3.507, 4.386, 16.823], [1.532, 8.702, 18.255], [7.643, 10.493, 12.17], [7.574, 1.617, 11.617], [1.96, 8.83, 13.309], [8.153, 2.665, 15.185], [6.313, 5.759, 16.191], [6.993, 5.172, 17.825], [3.718, 6.116, 14.595], [0.855, 1.981, 15.173], [7.046, 5.5, 10.784], [3.419, 7.415, 15.438], [3.277, 8.805, 14.749], [8.209, 9.096, 19.211]]}, "structure_after_r2SCAN": {"cell_angstrom": [10.5, 10.5, 28.0], "elements": "O O Si O O O O Si Si O O Si O O O Si O O Si Si Si O O Si O O O Si O O Si Si O O O O O Si Si O O O Si Si O O Si O O Si O O O O O O O O O Si O Si Si O O O O Si Si O O Si Hf O O O Hf Hf O O O Hf O Hf O Hf Hf O O Hf Hf O O O O Hf O O O O Hf Hf O Hf Hf O O O O O O O O O Hf Hf Hf Hf O O O O O Hf O O Hf O O O O Hf O O O Hf Hf O O O Hf O O O Ga O Ga O O Be O Be Ga O O Ga O O Be Be O O", "tags": "100010111010110001101101111100110011101101010001000101011110010100001000112212121111212222222122211212122112112211121222122111111112122211221221111111111111111111", "positions_angstrom": [[0.063, 1.622, 11.776], [0.514, 7.755, 7.964], [7.578, 5.099, 6.002], [5.448, 2.96, 7.357], [0.728, 9.27, 11.676], [6.96, 9.418, 5.785], [8.047, 9.608, 9.829], [0.804, 3.103, 12.047], [3.119, 0.26, 9.496], [1.35, 4.02, 5.418], [7.437, 8.883, 14.176], [0.034, 3.964, 6.402], [2.014, 0.831, 10.504], [3.476, 1.414, 14.811], [3.249, 5.728, 5.648], [6.077, 6.374, 8.256], [7.47, 6.648, 5.429], [-0.018, 6.303, 12.465], [1.048, 0.337, 11.677], [3.808, 7.034, 6.412], [6.723, 2.491, 14.21], [6.775, 2.561, 12.642], [5.039, 7.69, 5.584], [6.65, 10.12, 13.615], [2.171, 2.797, 12.924], [6.081, 8.488, 11.303], [7.549, 1.725, 10.188], [9.354, 6.424, 11.3], [6.71, 7.757, 7.689], [0.316, 5.029, 7.594], [7.918, 0.579, 9.16], [4.651, 9.13, 11.71], [4.504, 6.445, 7.786], [2.979, 3.756, 7.489], [5.479, 8.661, 15.821], [3.494, 8.082, 12.143], [9.965, 6.342, 9.806], [4.164, 3.02, 8.313], [2.689, 4.773, 10.301], [8.7, 6.306, 14.497], [4.05, 3.232, 5.166], [2.017, 5.901, 9.305], [5.555, 2.891, 5.75], [-0.242, 6.553, 14.074], [9.461, 0.794, 8.596], [3.743, 1.508, 8.722], [9.966, 0.881, 7.067], [4.223, 10.065, 10.481], [0.534, 10.145, 6.754], [2.902, 4.169, 5.898], [2.411, 9.718, 8.494], [6.106, 6.109, 9.822], [6.595, 4.036, 5.238], [1.36, 3.85, 10.728], [0.008, 2.388, 6.79], [8.616, 7.867, 11.62], [6.427, 0.868, 14.644], [1.822, 0.276, 13.203], [3.313, 5.362, 11.642], [0.559, 6.25, 8.605], [9.084, 4.483, 5.837], [7.61, 9.022, 11.223], [1.488, 8.949, 7.408], [3.971, 3.903, 9.682], [8.576, 0.774, 6.257], [6.12, 1.372, 5.575], [6.996, 5.216, 7.538], [7.029, 0.372, 6.511], [2.087, 1.682, 14.089], [2.605, 8.134, 6.522], [6.599, 0.377, 8.136], [6.583, 7.89, 6.065], [4.028, 10.102, 15.42], [2.276, 8.904, 19.062], [5.916, 5.529, 22.751], [0.997, 0.281, 20.945], [3.613, 3.838, 18.599], [2.108, 9.028, 21.226], [7.825, 3.857, 17.233], [8.774, 3.779, 20.746], [5.064, 9.927, 13.137], [1.147, 5.604, 17.183], [7.878, 0.315, 17.072], [9.257, 3.784, 18.633], [3.474, 2.031, 22.715], [6.913, 7.07, 14.915], [-0.478, 0.277, 22.332], [3.527, 0.281, 20.751], [8.723, 2.03, 22.706], [2.111, 2.03, 21.235], [7.358, 5.528, 21.223], [8.721, 5.533, 22.702], [5.918, 9.024, 22.751], [2.717, 10.176, 16.877], [0.665, 2.029, 22.759], [4.773, 0.275, 22.336], [3.525, 3.778, 20.751], [7.756, 7.628, 16.988], [-0.333, 5.581, 18.741], [6.244, 3.776, 20.944], [3.707, 7.227, 18.645], [4.771, 7.276, 22.329], [8.226, 5.291, 11.438], [4.772, 3.777, 22.336], [7.36, 2.027, 21.228], [7.658, 5.653, 19.091], [2.307, 5.504, 19.027], [0.994, 3.779, 20.945], [0.508, 5.456, 15.084], [2.871, 6.989, 16.847], [8.772, 7.277, 20.74], [6.244, 0.277, 20.941], [-0.318, 1.997, 18.797], [5.624, 3.247, 15.144], [6.77, 2.1, 17.074], [-0.481, 3.778, 22.334], [6.554, 9.257, 17.441], [2.108, 5.53, 21.229], [0.664, 5.531, 22.753], [8.776, 0.282, 20.744], [4.872, 5.636, 18.79], [3.522, 7.276, 20.745], [5.917, 2.025, 22.755], [3.587, 0.124, 18.538], [7.533, 1.957, 19.033], [-0.326, 9.254, 18.744], [9.084, 0.419, 18.742], [5.399, 3.31, 17.931], [5.874, 6.472, 13.362], [0.36, 7.462, 17.388], [2.851, 1.986, 18.984], [-0.481, 7.278, 22.326], [4.894, 8.862, 18.615], [0.991, 7.279, 20.934], [3.474, 9.026, 22.701], [7.358, 9.027, 21.221], [10.028, 3.506, 15.014], [5.217, 0.56, 17.274], [6.242, 7.278, 20.934], [0.666, 9.025, 22.751], [9.061, 7.363, 18.557], [8.723, 9.029, 22.696], [3.473, 5.531, 22.706], [0.044, 3.875, 16.976], [4.42, 4.699, 15.544], [0.431, 7.984, 14.329], [4.146, 6.386, 12.805], [10.246, 3.764, 13.066], [3.013, 4.28, 16.722], [0.966, 8.671, 18.164], [7.484, 10.471, 12.21], [7.345, 1.595, 11.632], [1.666, 8.732, 13.223], [8.139, 2.66, 15.022], [5.846, 5.744, 16.2], [6.415, 5.078, 17.848], [3.495, 5.959, 14.514], [0.801, 2.011, 15.009], [6.953, 5.495, 10.809], [3.085, 7.222, 15.343], [2.968, 8.605, 14.626], [7.651, 9.051, 19.146]]}, "run_times": ["melt and quench of 2 cells with the learned potential PET-MAD, 64 runs (162 atoms): 2,162 to 5,181 s each on 4 vCPUs (AMD EPYC, Intel Xeon).", "r²SCAN relaxation, 127 runs (162 atoms): 99 to 544 s each on 16 vCPUs (AMD EPYC, Intel Xeon).", "HSE06 single point, 4 runs (162 atoms): 390 to 727 s each on 16 vCPUs (AMD EPYC, Intel Xeon)."]}